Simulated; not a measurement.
{"formula": "RuAsSe", "space_group": "P2_1/c", "property": "Mössbauer parameters", "of": {"nucleus": "99Ru"}, "method": {"name": "r²SCAN", "program": "dft", "known_error": "In our tests its isomer shifts missed 11 measured ones by 0.06 mm/s on average, of a range of 1.9."}, "notes": ["The parameters are for atoms at rest. Velocities are for the γ ray of 89.4 keV. The coupling is eQVzz, for the excited level's tabulated quadrupole moment Q of +231 mb (Stone, IAEA, INDC(NDS)-0833, 2021).", "The isomer shift is against Ru metal, from the density at the nucleus by a straight line that is fitted to the measured shifts of 11 sites. Four of those are complex ions, which we calculated in salts of our own choice. We haven't compared this nucleus's calculated couplings with measured ones."], "caution": "The crystal's structure or ground state is in some doubt; see the notes after the results.", "structure": {"cell": {"a": 6.104, "b": 6.087, "c": 6.173, "beta": 112.47}, "sites": [["Ru", "4e", 0.225, 0.0022, 0.2064], ["As", "4e", 0.3549, 0.1316, 0.6218], ["Se", "4e", 0.1599, 0.6274, 0.3136]], "relaxed_in": "r²SCAN", "starting_structure": "a calculated one from the Materials Project"}, "values": {"sites": {"Ru": {"isomer_shift_mm_per_s": -0.43, "quadrupole_coupling_mm_per_s": -0.62, "Vzz_1e21_V_per_m2": -7.98, "asymmetry": 0.15, "Vzz_axis": "along its bonds to As and Se"}}}, "ground_state": {"method": "r²SCAN", "program": "dft", "energy_above_hull_meV_per_atom": 60, "magnetic_order": "none"}, "notes_on_the_results": {"notes": ["By Löwdin's projections, Ru's d orbitals hold 7.39 electrons, and dxy + dx²−y² − (dxz + dyz)/2 − dz² is −0.24, with z along the axis of Vzz. These counts move charge from anions to cations, so they compare only between sites with like neighbours, and to about 0.03 electron. A positive imbalance makes Vzz more positive, but uneven p orbitals, which aren't counted, often outweigh it.", "The remaining notes are on the crystal's structure and ground state.", "The crystal lies 60 meV per atom above another structure of this formula, one from our own calculations in space group P2_1/c too but with its atoms arranged differently.", "At its size, the gap in r²SCAN is typically 20 to 40% too narrow, by our tests, and can be under half the real one."]}, "run_times": {"this_property": ["r²SCAN single point with electric field gradients (12 atoms, 180 k-points): 26 s on 4 vCPUs (AMD EPYC).", "r²SCAN single point (12 atoms, 180 k-points): 34 s on 4 vCPUs (AMD EPYC).", "Together these used 4.0 vCPU-minutes."]}}